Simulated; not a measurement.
{"formula": "B2TeO6", "space_group": "P2_1/c", "property": "band gap", "method": {"name": "HSE06, without phonons or spin–orbit coupling, but for the values that name the coupling", "program": "dft", "known_error": "In our tests on crystals other than halides to which it gave 4 to 6 eV, HSE06 missed 14 measured band gaps by 0.4 eV on average, nearly always too narrow, and 28 edges of absorption by as much, either way."}, "notes": ["HSE06's band edges were sought on its k-mesh, at points where the ground state's bands lie at or near their edges, and where its own levels pointed to a narrower gap. So a place that symmetry doesn't fix is usually taken from those bands, and is only rough.", "The change that spin–orbit coupling makes to the gap is from HSE06 made self-consistent with it.", "Coordinates of k are in the reciprocal axes of the conventional cell."], "structure": {"cell": {"a": 5.195, "b": 8.737, "c": 11.064, "beta": 101.9}, "sites": [["B", "4e", 0.0004, 0.2213, 0.1151], ["B", "4e", 0.4483, 0.6238, 0.1364], ["Te", "4e", 0.4349, 0.7083, 0.8674], ["O", "4e", 0.0789, 0.6314, 0.8612], ["O", "4e", 0.2161, 0.6235, 0.4048], ["O", "4e", 0.2493, 0.1739, 0.1156], ["O", "4e", 0.3557, 0.7441, 0.1944], ["O", "4e", 0.4395, 0.0202, 0.6846], ["O", "4e", 0.4428, 0.1507, 0.4641]], "relaxed_in": "r²SCAN", "starting_structure": "a calculated one from the Alexandria database"}, "values": {"band_gap_eV": 5.24, "gap_type": "indirect, but nearly direct", "valence_top_at": "near k = (0.11, 0.11, 0.44)", "conduction_bottom_at": "Γ", "least_direct_gap_eV": 5.26, "least_direct_gap_at": "Γ", "band_gap_with_spin_orbit_eV": 5.24, "least_direct_gap_with_spin_orbit_eV": 5.26}, "ground_state": {"method": "r²SCAN", "program": "dft", "energy_above_hull_meV_per_atom": 114, "band_gap_eV": 4.01, "band_gap_with_spin_orbit_eV": 4.02, "magnetic_order": "none"}, "run_times": {"this_property": ["HSE06 single point with band energies, 2 runs (36 atoms): 19 s (8 k-points, bands at 1 k-point) and 31 s (16 k-points, bands at 5 k-points) on 16 vCPUs (AMD EPYC).", "HSE06+SOC single point with band energies (36 atoms, 8 k-points, bands at 1 k-point): 74 s on 32 vCPUs (AMD EPYC).", "Together these used 53 vCPU-minutes."]}}